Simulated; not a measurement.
{"formula": "C9H6N3O7Tb", "space_group": "P-1", "property": "refractive index and optical absorption", "method": {"name": "r²SCAN+rVV10 by independent particles, moved to HSE06's gap, without excitons, local fields, phonons or spin–orbit coupling", "program": "our DFT code"}, "notes": ["Local fields would lower the index and the absorption most for light polarised perpendicular to its layers. In our tests on four layered semiconductors, that index less the one within the layers was 0.2 to 0.6 too high, so a large birefringence may be half the real one, and a small one many times too small or of the wrong sign. The 4f electrons of Tb are held in the core, so every transition from or to them is missing, and the real crystal can absorb light below these onsets.", "The onsets share the error of HSE06's gap. In our tests on six semiconductors with 4f electrons in the core, HSE06's gap was narrower than the measured one, mostly an edge of absorption, by 0.35 eV on average and by up to 0.6.", "The remaining notes are on the crystal's structure and ground state.", "Tb is calculated as trivalent, with its 4f electrons held in the core, so their moment and levels are left out. Its PAW file is pslibrary's, regenerated with an added f projector that was set by agreement with VASP.", "Tb's filled 4f level can really lie above the anions' bands, and narrow the gap greatly.", "The gap in r²SCAN+rVV10 is usually too narrow, unless a real 4f level lies inside it."], "structure": {"cell": {"a": 7.009, "b": 7.76, "c": 10.14, "alpha": 92.12, "beta": 101.21, "gamma": 102.65}, "sites": [["Tb", "2i", 0.2145, 0.2069, 0.0776], ["C", "2i", 0.0549, 0.88, 0.2362], ["C", "2i", 0.0913, 0.5503, 0.9733], ["C", "2i", 0.1511, 0.752, 0.4905], ["C", "2i", 0.167, 0.0034, 0.35], ["C", "2i", 0.2112, 0.9411, 0.4773], ["C", "2i", 0.3051, 0.063, 0.588], ["C", "2i", 0.3125, 0.2901, 0.4347], ["C", "2i", 0.353, 0.2406, 0.5667], ["C", "2i", 0.4985, 0.0482, 0.9347], ["O", "2i", 0.008, 0.9407, 0.1193], ["O", "2i", 0.0716, 0.6833, 0.9107], ["O", "2i", 0.1841, 0.6807, 0.5989], ["O", "2i", 0.2459, 0.4896, 0.9978], ["O", "2i", 0.4058, 0.1694, 0.9209], ["O", "2i", 0.4119, 0.0043, 0.1488], ["O", "2i", 0.4719, 0.6094, 0.8071], ["N", "2i", -0.0003, 0.7109, 0.2504], ["N", "2i", 0.052, 0.6542, 0.3745], ["N", "2i", 0.2225, 0.1758, 0.3282], ["H", "2i", -0.0139, 0.523, 0.3805], ["H", "2i", 0.339, 0.0183, 0.6877], ["H", "2i", 0.3536, 0.4279, 0.4136], ["H", "2i", 0.3783, 0.6591, 0.7439], ["H", "2i", 0.3953, 0.5547, 0.8726], ["H", "2i", 0.4194, 0.3396, 0.651]], "relaxed_in": "r²SCAN+rVV10", "starting_structure": "a measured one from the Crystallography Open Database"}, "values": {"refractive_index_at_long_wavelengths": 1.81, "electronic_permittivity": 3.26, "refractive_index_at_589_nm": 1.87, "refractive_index_at_589_nm_by_polarisation": {"at 10° from a": 1.63, "at 40° from c": 1.92, "at 31° from b": 2.02}, "birefringence_at_long_wavelengths": 0.334, "birefringence_at_589_nm": 0.392, "abbe_number": 16, "onset_of_direct_absorption_at_1_per_μm_eV": 3.27, "onset_above_band_gap_eV": 0.02, "onset_of_direct_absorption_at_10_per_μm_eV": 3.4, "direct_absorption_at_589_nm_per_μm": 0, "efficiency_of_an_ideal_solar_cell_0.5_μm_thick_by_direct_absorption_percent": 2.4}, "ground_state": {"method": "r²SCAN+rVV10", "program": "our DFT code", "energy_above_hull_meV_per_atom": 175, "magnetic_order_without_4f_moments": "none"}, "notes_on_the_results": {"notes": ["Every transition is moved up by 0.87 eV, which makes the least direct gap 3.27 eV, as in HSE06. That is also its band gap, to within 0.02 eV.", "The transition across r²SCAN+rVV10's least direct gap, at Γ, is weak: its Kane energy 2|p|²/m is 0.18 eV, as a mean over polarisations. The first transition at that point whose mean Kane energy is 1 eV or more lies 2.20 eV higher.", "Some polarisation reaches 1 per μm at 3.27 eV, and at 4.02 eV all of them do, a spread of 0.75 eV. The first polarisation lies at 44° from c and the last at 14° from a, 54° apart.", "Up to 10 eV, the mean ε₂, smoothed, has peaks of 1.8 at 3.9 eV, 2.8 at 5.5 eV and 3.7 at 6.0 eV."], "on_the_method": {"known_error": "We have no test with 4f electrons held in the core, and in our tests on 54 other crystals with direct gaps over 1.2 eV, it missed the refractive index measured below the gap by 3% on average."}}, "run_times": {"this_property": ["Our DFT code, HSE06 single point with band energies (52 atoms, 24 k-points, bands at 4 k-points): 6.1 min on 32 vCPUs (AMD EPYC).", "Our DFT code, r²SCAN+rVV10 single point with independent-particle optics, 2 runs (52 atoms, 40 k-points): 43 s (1 k-point for the optics, 78 empty bands) and 8.9 min (137 empty bands) on 16 vCPUs (AMD EPYC).", "Together these used 5.8 vCPU-hours."]}}